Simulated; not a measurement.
{"formula": "C6H16F4N2Si", "space_group": "P2_1", "property": "Bader charges", "method": {"name": "r²SCAN+rVV10, with Bader's analysis of the density", "program": "our DFT code", "known_error": "In our tests on over 100 crystals, our DFT code's and VASP's mean charges of an element differed by 0.01 e in the median, and by about 0.3 e at most, in perchlorates, where our DFT code's match a calculation with all the electrons."}, "notes": ["Sites are numbered by element in the order of the structure's list, and are given only where an element's atoms differ by 0.05 e or more.", "A Bader charge is not an oxidation state: in a salt it's usually smaller, and in an alloy it also counts how the atoms share the space.", "Our own script averages the atoms' charges, and gives any maximum of the density on a bond between two like atoms of a non-metal or metalloid to those atoms.", "The remaining notes are on the crystal's structure and ground state.", "In a crystal of molecules, the gap in r²SCAN+rVV10 was typically 35 to 45% narrower than by G₀W₀ in our tests."], "values": {"mean_charges_e": {"N": -1.21, "H": 0.06, "Si": 3.33, "C": 0.28, "F": -0.88}, "charges_of_unlike_sites_e": {"H1": 0.06, "H2": 0.05, "H3": 0.03, "H4": 0.06, "H5": 0.08, "H6": 0.07, "H7": 0.06, "H8": 0.02, "H9": 0.05, "H10": 0.07, "H11": 0.08, "H12": 0.06, "H13": 0.04, "H14": 0.05, "H15": 0.06, "H16": 0.07}, "mean_basin_volumes_Å3": {"N": 8.4, "H": 6.1, "Si": 2.6, "C": 8.2, "F": 14.7}}, "structure": {"cell": {"a": 6.218, "b": 10.468, "c": 7.549, "beta": 112.62}, "sites": [["N", "2a", 0.1997, 0, 0.1039], ["N", "2a", 0.2629, 0.1415, 0.4304], ["H", "2a", 0.0212, 0.3791, 0.8157], ["H", "2a", 0.0271, 0.0127, 0.4795], ["H", "2a", 0.0432, 0.0895, 0.8343], ["H", "2a", 0.0357, 0.2986, 0.3251], ["H", "2a", 0.0877, 0.6003, 0.7344], ["H", "2a", 0.1094, 0.4531, 0.1307], ["H", "2a", 0.1202, 0.6011, 0.0195], ["H", "2a", 0.0923, 0.2562, 0.5659], ["H", "2a", 0.2068, 0.8165, 0.9905], ["H", "2a", 0.2728, 0.8863, 0.3495], ["H", "2a", 0.31, 0.3365, 0.5079], ["H", "2a", 0.3578, 0.9359, 0.9164], ["H", "2a", 0.3582, 0.1155, 0.7288], ["H", "2a", 0.4097, 0.657, 0.3419], ["H", "2a", 0.4822, 0.8732, 0.1518], ["H", "2a", 0.4756, -0.0004, 0.618], ["Si", "2a", 0.415, 0.1489, 0.2334], ["C", "2a", 0.0112, 0.5385, 0.0642], ["C", "2a", 0.0661, 0.0492, 0.3596], ["C", "2a", 0.1274, 0.9426, 0.2531], ["C", "2a", 0.1697, 0.2669, 0.4588], ["C", "2a", 0.3201, 0.8997, 0.0363], ["C", "2a", 0.4329, 0.0999, 0.6213], ["F", "2a", 0.2026, 0.2479, 0.1082], ["F", "2a", 0.4036, 0.5369, 0.6372], ["F", "2a", 0.4158, 0.766, 0.6409], ["F", "2a", 0.478, 0.6449, 0.9358]], "relaxed_in": "r²SCAN+rVV10", "starting_structure": "a measured one from the Crystallography Open Database"}, "ground_state": {"method": "r²SCAN+rVV10", "program": "our DFT code", "energy_above_hull_meV_per_atom": 116, "magnetic_order": "none"}, "notes_on_the_results": {"notes": ["The remaining notes are on the crystal's structure and ground state.", "Its volume ends 5% smaller than in the measured structure from which it began. The calculation leaves out thermal and zero-point expansion."]}, "run_times": {"this_property": ["Our DFT code, r²SCAN+rVV10 single point with Bader charges (58 atoms, 90 k-points): 45 s on 16 vCPUs (AMD EPYC)."]}}